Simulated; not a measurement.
{"formula": "YbCuPb", "space_group": "P6_3/mmc", "property": "orbital make-up of the electronic states", "method": {"name": "r²SCAN, with Löwdin's projections of the states", "program": "our DFT code", "known_error": "In our tests on 61 crystals, our DFT code and VASP agreed within 0.05 eV on a centre and 1 point on a share nine times in ten, but another choice of orbitals often changes a share by 10 to 60% of itself, and typically moves a centre by 0.1 eV, or by 0.3 for an early metal's d and 0.7 for a metal's p."}, "notes": ["Our DFT code projects the states on free atoms' orbitals, made orthogonal by Löwdin's method, and our own script averages over energy, so counts and shares are approximate.", "A shell's centre is the mean energy of the middle 80% of its filled states, over all its element's atoms, and its marks are the means around their 10% and 90% points. Its count includes its share of the bonds, so a formally empty shell has one too.", "Energies are from the Fermi level, and states are counted down to −12 eV, or −17 for Yb 5d, Pb 6s and Pb 6p. A shell may have gaps between its marks, so its centre is a mean and needn't be a level. Weight in a distant band can pull a mark far out, and the centre too.", "Densities of states are of both spins, and are converged to about 5%, except beside narrow peaks and in dips. Those at the Fermi level are averaged over about 0.1 eV, so beside a steep edge they take in its tail.", "The rest of the states lies in shells that aren't named, such as most elements' outer s, or in no orbital, as between the atoms. Most metals' empty p shells aren't projected on, so their neighbours' counts and shares take in part of that weight.", "The d shell of Yb is wide enough to take in part of the neighbours' states, so its weight in the filled states and at the Fermi level can be too high.", "These states are calculated without spin–orbit coupling, which would split Pb 6p and Yb 4f.", "The remaining notes are on the crystal's structure and ground state.", "A real form can lie above another if it is made at high pressure or temperature. DFT can also misrank two forms, as r²SCAN puts rutile above anatase, and hcp Co above bcc.", "r²SCAN binds trivalent Yb too weakly, by about 0.6 eV for each Yb atom beyond its usual error, and divalent YbCl₂ by 0.4, in our tests against measurement. It also puts Yb's filled 4f levels too high, which narrows the gap of a compound of divalent Yb or closes it."], "structure": {"cell": {"a": 4.621, "c": 7.306}, "sites": [["Yb", "2a", 0, 0, 0], ["Cu", "2c", "1/3", "2/3", 0.25], ["Pb", "2d", "1/3", "2/3", 0.75]], "relaxed_in": "r²SCAN", "starting_structure": "a calculated one from the Materials Project"}, "values": {"filled_shells": {"Yb 5d": {"electrons_per_atom": 1.9, "centre_eV": -3.39, "lower_mark_eV": -9.2, "upper_mark_eV": -0.5}, "Yb 4f": {"electrons_per_atom": 13.7, "centre_eV": -0.31, "lower_mark_eV": -0.4, "upper_mark_eV": -0.2}, "Cu 3d": {"electrons_per_atom": 9.7, "centre_eV": -2.99, "lower_mark_eV": -3.5, "upper_mark_eV": -2.4}, "Pb 6s": {"electrons_per_atom": 1.4, "centre_eV": -9.15, "lower_mark_eV": -9.9, "upper_mark_eV": -5.5}, "Pb 6p": {"electrons_per_atom": 3.1, "centre_eV": -2.38, "lower_mark_eV": -4.5, "upper_mark_eV": -0.5}}, "states_at_the_fermi_level_per_eV_per_atom": 0.8, "mean_states_per_eV_per_atom_in_ranges_from_the_fermi_level": {"−1.5 to 0 eV": 3.52, "−0.3 to 0 eV": 6.64, "0 to 0.3 eV": 0.67, "0 to 1.5 eV": 0.37}, "shares_at_the_fermi_level_percent": {"Yb 4f": 49, "Pb 6p": 24, "Yb 5d": 18, "Cu 3d": 5, "Pb 6s": 1, "the rest": 3}, "states_at_the_fermi_level_per_eV_per_atom_of_its_element": {"Yb 5d": 0.43, "Yb 4f": 1.18, "Cu 3d": 0.13, "Pb 6s": 0.013, "Pb 6p": 0.57}}, "ground_state": {"method": "r²SCAN", "program": "our DFT code", "energy_above_hull_meV_per_atom": 51, "magnetic_order": "none"}, "notes_on_the_results": {"notes": ["Within 1.5 eV of the Fermi level the density of states, per eV and atom and averaged over about 0.1 eV, is highest (20.20) at −0.30 eV. It stays above half of that from −0.42 to −0.18 eV. Within 1.5 eV of the Fermi level it is lowest (0.23) at +0.75 eV.", "The remaining notes are on the crystal's structure and ground state.", "Another structure of this formula, one built by analogy with a form of LuCuPb, in space group P6_3mc, lies 10 meV per atom below the crystal."]}, "run_times": {"this_property": ["Our DFT code, r²SCAN single point with density of states (6 atoms, 405 k-points, 2,304-point k-mesh for the density of states): 48 s on 4 vCPUs (AMD EPYC)."]}}